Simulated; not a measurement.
{"formula": "BaNb2O6", "space_group": "C222_1", "property": "lattice thermal conductivity", "of": {"temperature_K": 300}, "method": {"name": "the phonons' Boltzmann equation with three-phonon, four-phonon and isotope scattering, and wave-like tunnelling between branches, on forces from r²SCAN", "program": "The DFT code, phono3py 4.13 and FourPhonon 1.3, with our own scripts for the force constants", "known_error": "In our test of r²SCAN near 300 K on 44 crystals that are bonded in three dimensions, it lay typically 13% above single crystals' measured values and 50% above polycrystals', and one in ten was off by a factor of 2."}, "notes": ["The conductivity is a mean over directions, for the perfect lattice as it is at 0 K, whether or not that survives to this temperature.", "The force constants were fitted to the forces in 70 randomly displaced supercells, with Born charges found by perturbation theory with r²SCAN.", "The strongest bonds set the cubic forces' share, which says little of a loosely held atom.", "The carriers' medians are weighted by the heat that each mode carries, and that of the free path needn't be the product of the other two. These medians follow whichever modes still carry the heat, so more scattering can raise them.", "Branches are counted from the lowest at each wavevector.", "The phonons' mesh has 150 wavevectors, and a listed mode's share of the heat is that of all its equivalent wavevectors together. The modes nearest Γ also stand for the longer waves that the mesh misses, so their shares, and those of the lowest frequencies, depend on the mesh.", "Tunnelling between branches is in the conductivity, and is left out of the shares of the heat and of the medians.", "The grains' walls are taken to scatter every phonon. The values by axis within one grain have the bulk crystal's tunnelling.", "An element's sites are numbered in the order in which the structure lists them.", "Wavevectors q are in the reciprocal axes of the conventional cell.", "The remaining notes are on the crystal's structure and ground state.", "A real form can lie above another if it is made at high pressure or temperature. DFT can also misrank two forms, as r²SCAN puts rutile above anatase, and hcp Co above bcc.", "In a wide-gap oxide of Ti, V, Nb, Ta, Mo or W, the gap in r²SCAN is typically 0 to 15% below the measured edge of absorption, by our tests."], "values": {"conductivity_W_per_m_K": 2.0, "conductivity_by_axis_W_per_m_K": {"a": 2.3, "b": 1.8, "c": 1.8}, "isotopically_pure_conductivity_W_per_m_K": 2.0, "conductivity_in_100_nm_grains_W_per_m_K": 1.7, "conductivity_by_axis_within_one_100_nm_grain_W_per_m_K": {"a": 2.0, "b": 1.6, "c": 1.5}, "frequency_below_which_heat_is_carried_in_100_nm_grains_cm-1": {"50%": 57, "90%": 339}, "percent_of_heat_by_the_lowest_three_branches_in_100_nm_grains": 48, "lattice_thermal_diffusivity_mm2_per_s": 0.84, "isochoric_heat_capacity_MJ_per_m3_K": 2.34, "heat_carriers": {"median_free_path_nm": 13, "median_speed_km_per_s": 2.5, "median_lifetime_ps": 5.4, "percent_of_heat_capacity_that_carries_half_the_heat": 0.63}, "frequency_below_which_heat_is_carried_cm-1": {"50%": 52, "90%": 285}, "percent_of_heat_by_frequency_cm-1": {"0 to 50": 48, "50 to 100": 22, "100 to 150": 12, "150 to 200": 3, "200 to 250": 2, "250 to 300": 3, "300 to 350": 2, "350 to 400": 1, "400 to 450": 1, "450 to 500": 1, "over 500": 4}, "percent_of_heat_by_branch": {"1": 21, "2": 22, "3": 13, "4": 4, "5": 0, "6": 0, "7 to 108": 38}, "modes_that_carry_the_most_heat": [{"branch": 3, "at": "q = (0, 0, 1/5)", "equivalent_wavevectors": 2, "frequency_cm-1": 37, "speed_km_per_s": 4.7, "lifetime_ps": 16, "percent_of_heat": 4.2}, {"branch": 2, "at": "q = (0, 1/3, 0)", "equivalent_wavevectors": 2, "frequency_cm-1": 29, "speed_km_per_s": 3.2, "lifetime_ps": 19, "percent_of_heat": 3.4}, {"branch": 2, "at": "q = (0, 1/3, 1/5)", "equivalent_wavevectors": 4, "frequency_cm-1": 35, "speed_km_per_s": 3.0, "lifetime_ps": 13, "percent_of_heat": 3.4}, {"branch": 3, "at": "q = (1/5, 0, 0)", "equivalent_wavevectors": 2, "frequency_cm-1": 45, "speed_km_per_s": 5.2, "lifetime_ps": 6.9, "percent_of_heat": 3.2}, {"branch": 4, "at": "q = (1/5, 0, 1/5)", "equivalent_wavevectors": 4, "frequency_cm-1": 56, "speed_km_per_s": 4.5, "lifetime_ps": 5.4, "percent_of_heat": 3.0}, {"branch": 1, "at": "q = (1/5, 0, 0)", "equivalent_wavevectors": 2, "frequency_cm-1": 25, "speed_km_per_s": 2.8, "lifetime_ps": 22, "percent_of_heat": 3.0}, {"branch": 2, "at": "q = (0, 0, 1/5)", "equivalent_wavevectors": 2, "frequency_cm-1": 21, "speed_km_per_s": 3.0, "lifetime_ps": 28, "percent_of_heat": 2.9}, {"branch": 1, "at": "q = (1/5, 0, 1/5)", "equivalent_wavevectors": 4, "frequency_cm-1": 30, "speed_km_per_s": 2.5, "lifetime_ps": 15, "percent_of_heat": 2.6}], "heat_capacity_weighted_anharmonic_linewidth_percent_of_frequency": 3.7, "cubic_forces_at_classical_thermal_displacements_percent_of_harmonic": 15, "four_phonon_percent_of_heat_carrying_phonons_scattering": 10, "tunnelling_percent_of_conductivity": 34}, "structure": {"cell": {"a": 7.821, "b": 12.28, "c": 10.34}, "sites": [["Ba", "4b", 0, 0.0735, 0.25], ["Ba", "4b", 0, 0.6304, 0.25], ["Nb", "8c", 0.2284, 0.3617, 0.0722], ["Nb", "8c", 0.2318, 0.1431, 0.9228], ["O", "4a", 0.1979, 0, 0], ["O", "4a", 0.8089, 0, 0], ["O", "8c", -0.0003, 0.3799, 0.4649], ["O", "8c", -0.0021, 0.1589, 0.6146], ["O", "8c", 0.2197, 0.201, 0.3914], ["O", "8c", 0.2147, 0.4189, 0.25], ["O", "8c", 0.2191, 0.2035, 0.1078]], "relaxed_in": "r²SCAN", "starting_structure": "a measured one from the Crystallography Open Database"}, "ground_state": {"method": "r²SCAN", "program": "dft", "energy_above_hull_meV_per_atom": 7, "magnetic_order": "none"}, "notes_on_the_results": {"notes": ["The conductivity would be 9% higher without four-phonon scattering, and unchanged in the relaxation-time approximation.", "Our own correction for the longest sound waves, which phono3py's mesh samples poorly, gives 11% of the conductivity.", "Tunnelling isn't calculated again for the mean values without four-phonon scattering, with one isotope of each element and in grains, but is held at 0.67 W/(m K).", "By the fitted force constants, the lowest optical mode at Γ is 42 cm⁻¹, with 43% of its kinetic energy on O, 40% on Nb (22% on Nb1 and 19% on Nb2) and 17% on Ba (12% on Ba1); and the lowest mode of the waves that double the cell, at q = (0, 0, 1/2), is 34 cm⁻¹, moving the atoms mostly along b, with 43% of its kinetic energy on Nb (22% on Nb1 and 21% on Nb2), 35% on Ba (24% on Ba2 and 12% on Ba1) and 22% on O. Under 40 cm⁻¹ the fit can be off by tens of cm⁻¹, and can hide a weak instability.", "A separate calculation of its harmonic spectrum, by frozen waves, found no imaginary mode at its own wavevectors.", "The remaining notes are on the crystal's structure and ground state.", "The crystal lies 7 meV per atom above another structure of this formula, a measured one (COD 1534920) in space group P2_1/c."]}, "run_times": {"this_property": ["Drawing of randomly displaced supercells: 3 s on 4 vCPUs (Intel Xeon).", "r²SCAN single point, 72 runs: from 8 s (108 atoms, 2 k-points) to 44 s (180 atoms, 4 k-points) on 16 vCPUs (AMD EPYC), summing to 24 min.", "r²SCAN single point, 2 runs (108 atoms, 1 k-point): 17 s each on 4 vCPUs (AMD EPYC).", "r²SCAN DFPT permittivity and Born charges with their ground state (36 atoms, 24 k-points, further k-points of its own for the field's response): 58 s on 16 vCPUs (AMD EPYC).", "phono3py and FourPhonon, phonon Boltzmann transport with three-phonon scattering and randomly sampled four-phonon processes, after a fit of force constants to given forces (36 atoms, 150 three-phonon q-points): 13 min on 16 vCPUs (AMD EPYC).", "Together these used 10 vCPU-hours."]}}